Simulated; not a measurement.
{"formula": "IrPTe", "space_group": "Pbca", "property": "Seebeck coefficient against doping and temperature", "of": {"carriers": "electrons"}, "method": {"name": "Boltzmann equation at a constant relaxation time, on r²SCAN's bands with spin–orbit coupling", "program": "The DFT code and BoltzTraP2 26.3.1", "known_error": "In our only tests with gaps over 1 eV in r²SCAN, on three oxides and TiCoSb, whose gaps reach 2.2 eV, it fell short of all 14 measured coefficients, typically by a third. Our checks add no k-points between the lines that a note describes, so a value can occasionally be off by several times what they show, above all where many bands cross near an edge, as in a supercell."}, "notes": ["Each mass is that of one parabolic band with as many electrons and the same conductivity or Seebeck coefficient. Those are of the electrons alone, and count the undoped crystal's own among them.", "The values without an axis are for grains of all orientations side by side.", "While one sign of carrier conducts, the coefficient depends on how the relaxation time changes with energy, and not on its length. The second set of values has scattering in proportion to the density of states, which in doped crystals missed measurements by more, nearly always falling short, and sometimes had the wrong sign.", "The highest power factor is sought among the dopings of 10¹⁷ to 10²¹ per cm³ that give the coefficient the carriers' own sign, and leave the Fermi level within 0.5 eV of the gap.", "Doping only moves the Fermi level in the static crystal's bands, which is crude at 10²¹ per cm³. Phonon drag and polarons are left out, and whether the crystal can be so doped or so heated isn't calculated.", "The remaining notes are on the crystal's structure and ground state.", "A real form can lie above another if it is made at high pressure or temperature. DFT can also misrank two forms, as r²SCAN puts rutile above anatase, and hcp Co above bcc."], "caution": "Some of these results are doubtful; see the notes after them.", "values": {"net_doping_per_cm3": [1e+18, 1e+19, 1e+20, 1e+21], "seebeck_coefficient_microvolt_per_K": {"300 K": [-486, -291, -119, -40], "600 K": [-583, -386, -199, -77], "900 K": [-582, -450, -259, -110]}, "seebeck_coefficient_with_scattering_by_density_of_states_microvolt_per_K": {"300 K": [-437, -244, -80, 17], "600 K": [-522, -325, -138, 5], "900 K": [-542, -376, -183, -19]}, "seebeck_coefficient_by_axis_microvolt_per_K": {"a": {"300 K": [-491, -296, -123, -31], "600 K": [-584, -387, -199, -73], "900 K": [-563, -448, -258, -110]}, "b": {"300 K": [-486, -290, -119, -37], "600 K": [-584, -386, -201, -75], "900 K": [-591, -452, -262, -116]}, "c": {"300 K": [-485, -289, -118, -44], "600 K": [-582, -385, -199, -79], "900 K": [-584, -449, -259, -108]}}, "conductivity_over_relaxation_time_1e18_per_ohm_m_s": {"300 K": [0.052, 0.52, 5.0, 36], "600 K": [0.048, 0.47, 4.5, 32], "900 K": [0.044, 0.4, 3.9, 28]}, "conductivity_over_relaxation_time_by_axis_1e18_per_ohm_m_s": {"a": {"300 K": [0.03, 0.3, 3.0, 20], "600 K": [0.028, 0.28, 2.7, 19], "900 K": [0.027, 0.24, 2.3, 16]}, "b": {"300 K": [0.034, 0.34, 3.3, 24], "600 K": [0.031, 0.31, 3.0, 22], "900 K": [0.029, 0.27, 2.6, 19]}, "c": {"300 K": [0.092, 0.92, 8.7, 62], "600 K": [0.083, 0.83, 7.9, 57], "900 K": [0.077, 0.7, 6.7, 49]}}, "undoped_seebeck_coefficient_microvolt_per_K": {"600 K": -86, "900 K": -62}, "undoped_seebeck_coefficient_with_scattering_by_density_of_states_microvolt_per_K": {"600 K": -453, "900 K": -302}, "undoped_seebeck_coefficient_by_axis_microvolt_per_K": {"a": {"600 K": 99, "900 K": 37}, "b": {"600 K": -160, "900 K": -108}, "c": {"600 K": -137, "900 K": -85}}, "undoped_conductivity_over_relaxation_time_1e18_per_ohm_m_s": {"600 K": 0.00031, "900 K": 0.017}, "undoped_conductivity_over_relaxation_time_by_axis_1e18_per_ohm_m_s": {"a": {"600 K": 0.00022, "900 K": 0.012}, "b": {"600 K": 0.00019, "900 K": 0.011}, "c": {"600 K": 0.00052, "900 K": 0.029}}, "undoped_carriers_of_each_sign_per_cm3": {"600 K": 3600000000000000.0, "900 K": 2.4e+17}, "fermi_level_above_the_conduction_band_bottom_eV": {"300 K": [-0.08, -0.02, 0.07, 0.29], "600 K": [-0.22, -0.1, 0.04, 0.27], "900 K": [-0.39, -0.21, -0.02, 0.23]}, "conductivity_mass_in_electron_masses": {"300 K": [0.54, 0.54, 0.57, 0.79], "600 K": [0.59, 0.6, 0.62, 0.87], "900 K": [0.7, 0.7, 0.73, 0.99]}, "seebeck_mass_in_electron_masses": {"300 K": [0.94, 0.95, 0.96, 1.3], "600 K": [1.0, 1.0, 1.0, 1.3], "900 K": [1.1, 1.1, 1.1, 1.4]}, "highest_power_factor_over_relaxation_time_1e10_W_per_m_K2_s": {"300 K": 7.1, "600 K": 21, "900 K": 36}, "doping_at_that_power_factor_per_cm3": {"300 K": 8e+19, "600 K": 4e+20, "900 K": 6e+20}, "seebeck_coefficient_at_that_power_factor_microvolt_per_K": {"300 K": -131, "600 K": -117, "900 K": -141}, "gap_of_these_bands_eV": 1.06}, "structure": {"cell": {"a": 6.069, "b": 6.089, "c": 12.305}, "sites": [["Ir", "8c", 0.0209, 0.174, 0.1418], ["P", "8c", 0.123, 0.5455, 0.1898], ["Te", "8c", 0.1197, 0.2112, 0.9271]], "relaxed_in": "r²SCAN", "starting_structure": "a calculated one from the Materials Project"}, "ground_state": {"method": "r²SCAN", "program": "dft", "energy_above_hull_meV_per_atom": 36, "magnetic_order": "none"}, "notes_on_the_results": {"notes": ["The undoped crystal's own electrons and holes change the coefficient by 10 μV/K or more up to 10¹⁸ per cm³ at 900 K, and the second set's often at heavier doping and lower temperature too. Those values hang on the gap, and on giving electrons and holes the same relaxation time. r²SCAN usually makes a gap too narrow. HSE06 gives these bands a gap of 1.54 eV.", "The bands have a gap of 1.06 eV, against a gap of 1.05 eV without spin–orbit coupling.", "The sums count the calculated bands' states within 1.2 eV of the band edges, with BoltzTraP2's limit on the Fermi function's argument (fd._FD_XMAX) set to 60. For the second set, our script finds the mean squared velocity at each energy in bins of 0.005 meV, on up to eight randomly shifted k-meshes.", "BoltzTraP2 interpolated the bands from 1,143 k-points that symmetry leaves distinct, and misses further points near the edges by about 1 meV. The crystal's lattice planes lie up to 12.3 Å apart, so each k-point near a band edge was put on a line of 16 across the zone, at right angles to those planes. As a check, the sums were repeated with lines of half as many, and with a Fourier series that is smoother from one line to the next, each time with other random shifts. That changes the given tables of Seebeck coefficients and conductivities by 3% or less, with a coefficient's size taken as at least 86 μV/K and at most 500.", "The undoped values hang on the gap, and the coefficient above all on the assumption that electrons and holes have the same relaxation time. At 600 K they hold only for a perfect crystal, since a real one's defects can outnumber so few carriers. At 300 K so few carriers cross the gap that they aren't given.", "The remaining notes are on the crystal's structure and ground state.", "Another structure of this formula, one built by analogy with a form of IrAsTe, in space group P2_13, lies 28 meV per atom below the crystal.", "Without spin–orbit coupling, a narrow gap in r²SCAN of a compound of Sb, Te, Hg or Tl can be too wide as well as too narrow."]}, "run_times": {"this_property": ["r²SCAN+SOC single point with band energies, 4 runs (24 atoms, 24 k-points): from 36 s (bands at 27 k-points) to 2.1 min (bands at 113 k-points) on 16 vCPUs (AMD EPYC), summing to 5.6 min.", "r²SCAN+SOC single point with band energies, 7 runs (24 atoms, 24 k-points): from 2.1 min to 7.2 min (both of those: bands at 129 k-points) on 16 vCPUs (Intel Xeon), summing to 34 min.", "BoltzTraP2, band interpolation and Boltzmann transport, 3 runs (24 atoms, 18 bands): from 28 s (596 irreducible k-points) to 42 s (1,143 irreducible k-points) on 4 vCPUs (AMD EPYC), summing to 99 s.", "Together these used 11 vCPU-hours."]}}